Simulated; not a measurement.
{"formula": "BiTeBr", "space_group": "P3m1", "property": "band gap", "method": {"name": "HSE06, without phonons or spin–orbit coupling, but for the values that name the coupling", "program": "dft", "known_error": "In our tests on 56 compounds of Tl, Pb or Bi, HSE06 without spin–orbit coupling missed the measured gap by 0.5 eV on average, and was usually too wide."}, "notes": ["HSE06's band edges were sought on its k-mesh, at points where the ground state's bands lie at or near their edges, and where its own levels pointed to a narrower gap. So a place that symmetry doesn't fix is usually taken from those bands, and is only rough.", "The change that spin–orbit coupling makes to the gap is from HSE06 made self-consistent with it.", "The gap with the coupling is the one to compare with measurement.", "In our tests on 16 gaps under 4 eV, HSE06 with the coupling was 0.2 eV narrower than measured on average, and it can be 1 eV narrower in an ionic crystal.", "Coordinates of k are in the reciprocal axes of the conventional cell.", "The remaining notes are on the crystal's structure and ground state.", "The ground state's two gaps alone don't show whether spin–orbit coupling has inverted the bands."], "structure": {"cell": {"a": 4.282, "c": 6.624}, "sites": [["Bi", "1a", 0, 0, 0], ["Te", "1b", "1/3", "2/3", 0.2621], ["Br", "1c", "2/3", "1/3", 0.7172]], "relaxed_in": "r²SCAN+rVV10", "starting_structure": "a calculated one from the Materials Project"}, "values": {"band_gap_eV": 1.71, "gap_type": "indirect, but nearly direct", "valence_top_at": "near k = (0.04, 0.01, 0.5)", "conduction_bottom_at": "A", "least_direct_gap_eV": 1.72, "least_direct_gap_at": "A", "band_gap_with_spin_orbit_eV": 0.62, "least_direct_gap_with_spin_orbit_eV": 0.64}, "measured": ["Measured: band gap 0.62 eV.", "Measured: band gap 0.6 eV (CdI2 type, approximate value).", "Measured: band gap 0.47 eV (295 K, indirect, absorption edge).", "Measured: smallest direct gap 0.59 eV (absorption edge).", "Measured: smallest direct gap 0.5 eV (295 K, absorption edge)."], "ground_state": {"method": "r²SCAN+rVV10", "program": "dft", "energy_above_hull_meV_per_atom": 0, "band_gap_eV": 1.43, "band_gap_with_spin_orbit_eV": 0.49, "magnetic_order": "none"}, "notes_on_the_results": {"notes": ["At their nearest, the two edges' k-points lie 0.07 Å⁻¹ apart."]}, "run_times": {"this_property": ["HSE06 single point with band energies (3 atoms, 196 k-points, bands at 3 k-points): 24 s on 16 vCPUs (AMD EPYC).", "HSE06+SOC single point with band energies (3 atoms, 196 k-points, bands at 3 k-points): 1.8 min on 16 vCPUs (AMD EPYC).", "Together these used 34 vCPU-minutes."]}}